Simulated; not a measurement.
{"formula": "Cu2InF8", "space_group": "C2/m", "property": "relaxed structure and formation energy", "method": {"name": "r²SCAN", "program": "dft", "known_error": "On oxides and halides in our tests, it missed measured formation enthalpies by 0.07 eV per atom and volumes by 1% on average. Its competing phases and elements may have used one too. Put on one zero, their energies agreed within 0.13 meV per atom in nine of ten, but about one magnetic run in fifty ended in another state."}, "notes": ["The hull is built from a list of measured and predicted phases of these elements, in the same method. Most of those were relaxed by a learned potential and then loosely by DFT, which in a few left the potential's cell as it was.", "In our tests the cohesive energies of 22 transition metals missed by 0.4 eV per atom on average, and a compound carries its elements' errors in proportion.", "The states at the Fermi level are averaged over about 0.1 eV.", "A label such as F1 counts that element's sites, in the structure's order.", "The formation energy is relative to fcc Cu, tetragonal In and F₂ molecules.", "Our list of phases has no other structure of this formula, so none was compared.", "Without a U, r²SCAN can turn an insulating oxide or halide with moments into a metal.", "r²SCAN can give a metal moments that are too large, or that the real one lacks, and can choose the wrong order."], "structure": {"cell": {"a": 9.262, "b": 6.766, "c": 4.258, "beta": 90.99}, "sites": [["Cu", "4i", 0.3833, 0, 0.7499], ["In", "2a", 0, 0, 0], ["F", "4i", 0.1825, 0, 0.7293], ["F", "4i", 0.4093, 0, 0.2489], ["F", "8j", 0.1092, 0.2234, 0.2459]], "relaxed_in": "r²SCAN", "before_relaxation": {"source": "a calculated one from the Alexandria database", "space_group": "C2/m", "cell": {"a": 9.341, "b": 6.809, "c": 4.455, "beta": 90.8}, "sites": [["Cu", "4i", 0.3836, 0, 0.7529], ["In", "2a", 0, 0, 0], ["F", "4i", 0.1815, 0, 0.7291], ["F", "4i", 0.4113, 0, 0.2488], ["F", "8j", 0.1111, 0.2208, 0.2436]]}}, "values": {"formation_energy_eV_per_atom": -2.083, "energy_above_hull_meV_per_atom": 41, "cohesive_energy_eV_per_atom": 3.65, "band_gap_eV": 0.0, "states_at_fermi_level_per_eV_per_atom": 0.09, "unenhanced_sommerfeld_coefficient_mJ_per_K2_per_mol_of_atoms": 0.22, "density_g_per_cm3": 4.9, "volume_Å3_per_atom": 12.13, "magnetic_order": "antiferromagnetic", "kind_of_order_is_decided_in_this_method": true, "net_moment_μB_per_formula_unit": 0.0, "dimensions_of_bonding": 3, "is_polar": false, "nearest_neighbours_Å": {"Cu–F": 1.86, "In–F": 2.06}, "neighbours": {"Cu": "6 F at 1.86 to 2.15 Å [CuF₆ octahedron, uneven bonds, angles 83 to 98°]", "In": "6 F (2 at 2.06 and 4 at 2.09 Å) [InF₆ octahedron, angles 83 to 97°]", "F1": "1 Cu at 1.86 Å and 1 In at 2.06 Å (Cu–F–In 143°)", "F2": "3 Cu (1 at 1.92, 1 at 2.13 and 1 at 2.15 Å)", "F3": "1 Cu at 1.87 Å and 1 In at 2.09 Å (Cu–F–In 138°)"}, "shortest_distances_of_other_pairs_Å": {"Cu–Cu": 3.01, "Cu–In": 3.7}, "lowest_mixture_of_other_formulas": [{"formula": "CuF3", "space_group": "R-3c", "share_of_atoms": 0.364, "formation_energy_eV_per_atom": -1.662, "structure_is_from": "our own calculations"}, {"formula": "InF3", "space_group": "R-3c", "share_of_atoms": 0.364, "formation_energy_eV_per_atom": -2.804, "structure_is_from": "the Materials Project"}, {"formula": "CuF2", "space_group": "P2_1/c", "share_of_atoms": 0.273, "formation_energy_eV_per_atom": -1.833, "structure_is_from": "the Materials Project"}], "energy_above_that_mixture_meV_per_atom": 41}, "notes_on_the_results": {"notes": ["DFT reaches this structure both by itself and after a learned potential has taken the relaxation's first steps. No distortion of lower symmetry was looked for, except any that an order of spins or orbitals brings, so the crystal may be unstable against one.", "Through its 6 F, Cu shares edges with 2 Cu, and corners with 2 Cu (Cu–F–Cu 167°) and 3 In. Through its 6 F, In shares corners with 6 Cu.", "Its Fermi level lies about 0.6 eV below a gap of about 0.6 eV, with 2 holes between them for every 22 atoms."]}, "run_times": {"relaxation_and_ground_state": ["The learned potential PET-MAD, first guess at the structure, which DFT may not use (11 atoms): 17 s on 4 vCPUs (Intel Xeon).", "r²SCAN single point, 5 runs (11 atoms): from 7 s (64 k-points, spin-polarised) to 17 s (192 k-points, spin-polarised, light settings) on 4 vCPUs (AMD EPYC), summing to 48 s.", "r²SCAN single point, 19 runs (spin-polarised): from 8 s (11 atoms, 240 k-points, light settings) to 39 s (22 atoms, 360 k-points) on 16 vCPUs (AMD EPYC), summing to 4.6 min.", "r²SCAN relaxation, 3 runs (11 atoms, spin-polarised): from 11 s (96 k-points, 5 steps) to 27 s (288 k-points, 9 steps) on 16 vCPUs (AMD EPYC), summing to 56 s.", "r²SCAN single point with band energies (22 atoms, 360 k-points, bands at 434 k-points, spin-polarised): 93 s on 16 vCPUs (AMD EPYC).", "Together these used 2.0 vCPU-hours."]}}